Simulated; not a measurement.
{"series": "RhF4* → RhF3* + F*, on the clean faces of conductors", "what_changes": "the face", "about": "These values are gathered from the members' own records, and the series may have further members that aren't given here. A pair of members is compared in the methods that have both. The methods disagree on it if two put it in opposite orders, each by more than any stated margin, and it's otherwise too close to tell if one is within that margin. Signs are counted likewise. A percentage is null where the mean size is within the margin. Agreement between methods doesn't show that they're right.", "quantities": [{"quantity": "the reaction's energy, in eV", "methods_and_checks": ["Plane-wave PAW DFT. rev-vdW-DF2 made the structures and vibrations, from starts that learned potentials proposed, and r²SCAN+rVV10, optB88-vdW and RPBE are single points on those structures. optB88-vdW is close kin to rev-vdW-DF2, so their agreement shows little, and RPBE has no dispersion, so it binds large fragments too weakly. A star marks what is adsorbed. Each fragment is alone in its cell on a clean face, where a film that grows is crowded and rough. Energies are electronic, with no zero-point energy unless they say so. Against 9 binding energies of H, O and small molecules on Ru, Rh and Ir, derived from measurements, the mean absolute error was 0.33 eV (29% of the mean size) in rev-vdW-DF2, 0.49 (43%) in r²SCAN+rVV10, 0.33 (29%) in optB88-vdW and 0.29 (25%) in RPBE. In rev-vdW-DF2, all of them were too strong. RPBE's error is mostly that of NH₃ and two alkanes, which it binds too weakly or not at all. In rev-vdW-DF2, 7 differences between them of over 0.2 eV (0.61 on average) were 25% off, and 100% had the right sign. So rev-vdW-DF2 missed our pass mark (0.2 eV and 25%, with differences under 50% off and 85% right in sign). Trends between faces are barely tested. No measured case had a halogen, a precursor or a large ligand, or was on Mo or a compound. In all 26 whole reactions that were checked against tabulated enthalpies (of metal halides, carbonyls and RuO₄), all four methods put the way from the gaseous precursor to the film too far uphill, by a mean 1.6 to 1.9 eV a molecule (47% to 57% of the mean size). Their spread doesn't show this error, and how it's shared among the steps is unknown."], "members": [{"member": "MnP-type RhSi(011)", "rev-vdW-DF2": -1.14, "r²SCAN+rVV10": -1.02, "optB88-vdW": -1.05, "RPBE": -1.53}, {"member": "Rh(111)", "rev-vdW-DF2": 0.14, "r²SCAN+rVV10": 0.33, "optB88-vdW": 0.23, "RPBE": 0.0}, {"member": "RhAl(110)", "r²SCAN+rVV10": 0.67, "optB88-vdW": 0.63, "RPBE": 0.25}]}, {"quantity": "the barrier, as the rise from the reactants to the highest of them, the top and the products, in eV", "methods_and_checks": ["Plane-wave PAW DFT. rev-vdW-DF2 made the structures and vibrations, from starts that learned potentials proposed, and r²SCAN+rVV10, optB88-vdW and RPBE are single points on those structures. optB88-vdW is close kin to rev-vdW-DF2, so their agreement shows little, and RPBE has no dispersion, so it binds large fragments too weakly. A star marks what is adsorbed. Each fragment is alone in its cell on a clean face, where a film that grows is crowded and rough. Energies are electronic, with no zero-point energy unless they say so. Against 15 barriers of small molecules on Ru, Rh, Ir and NiAl, derived from measurements (three are those of functionals that match molecular beams, one of them RPBE), the mean absolute error was 0.41 eV (46% of the mean size) in rev-vdW-DF2, 0.50 (55%) in r²SCAN+rVV10, 0.35 (39%) in optB88-vdW and 0.16 (18%) in RPBE. On average rev-vdW-DF2 put the 7 from the gas 0.56 eV (77%) too low, the 5 splittings on the surface 0.29 eV (31%) too low and the 3 recombinations 0.28 eV (22%) too high. In rev-vdW-DF2, 29 differences between them of over 0.2 eV (0.87 on average) were 58% off, and 86% had the right sign. So rev-vdW-DF2 missed our pass mark (0.2 eV and 25%, with differences under 50% off and 85% right in sign). RPBE met it. Trends between faces are barely tested. No measured case had a halogen, a precursor or a large ligand, or was on Mo or a silicide. In all 26 whole reactions that were checked against tabulated enthalpies (of metal halides, carbonyls and RuO₄), all four methods put the way from the gaseous precursor to the film too far uphill, by a mean 1.6 to 1.9 eV a molecule (47% to 57% of the mean size). Their spread doesn't show this error, and how it's shared among the steps is unknown."], "members": [{"member": "MnP-type RhSi(011)", "note": "The saddle's mode hardly changes the reacting Rh–F distance, so it's mainly another motion, such as a turn, a slide or an approach to the slab. Further bonds part past its top.", "rev-vdW-DF2": 0.04, "r²SCAN+rVV10": 0.11, "optB88-vdW": 0.03, "RPBE": 0.05}, {"member": "Rh(111)", "rev-vdW-DF2": 0.63, "r²SCAN+rVV10": 0.85, "optB88-vdW": 0.69, "RPBE": 0.45}, {"member": "RhAl(110)", "note": "Further bonds part past its top.", "r²SCAN+rVV10": 0.67, "optB88-vdW": 0.63, "RPBE": 0.25}]}]}